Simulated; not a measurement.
{"formula": "ZrRuAl", "space_group": "Pnma", "property": "orbital make-up of the electronic states", "method": {"name": "r²SCAN, with Löwdin's projections of the states", "program": "our DFT code", "known_error": "In our tests on 61 crystals, our DFT code and VASP agreed within 0.05 eV on a centre and 1 point on a share nine times in ten, but another choice of orbitals often changes a share by 10 to 60% of itself, and typically moves a centre by 0.1 eV, or by 0.3 for an early metal's d and 0.7 for a metal's p."}, "notes": ["Our DFT code projects the states on free atoms' orbitals, made orthogonal by Löwdin's method, and our own script averages over energy, so counts and shares are approximate.", "A shell's centre is the mean energy of the middle 80% of its filled states, over all its element's atoms, and its marks are the means around their 10% and 90% points. Its count includes its share of the bonds, so a formally empty shell has one too.", "Energies are from the Fermi level, and states are counted down to −12 eV, or −17 for Zr 4d and Al 3p. A shell may have gaps between its marks, so its centre is a mean and needn't be a level. Weight in a distant band can pull a mark far out, and the centre too.", "Densities of states are of both spins, and are converged to about 5%, except beside narrow peaks and in dips. Those at the Fermi level are averaged over about 0.1 eV, so beside a steep edge they take in its tail.", "The rest of the states lies in shells that aren't named, such as most elements' outer s, or in no orbital, as between the atoms. Most metals' empty p shells aren't projected on, so their neighbours' counts and shares take in part of that weight."], "structure": {"cell": {"a": 6.315, "b": 4.215, "c": 7.689}, "sites": [["Zr", "4c", 0.033, 0.25, 0.1767], ["Ru", "4c", 0.2471, 0.25, 0.8749], ["Al", "4c", 0.1427, 0.25, 0.5545]], "relaxed_in": "r²SCAN", "starting_structure": "a calculated one from the Alexandria database"}, "values": {"filled_shells": {"Zr 4d": {"electrons_per_atom": 2.9, "centre_eV": -2.26, "lower_mark_eV": -4.7, "upper_mark_eV": -0.4}, "Ru 4d": {"electrons_per_atom": 7.6, "centre_eV": -2.29, "lower_mark_eV": -4.0, "upper_mark_eV": -1.0}, "Al 3p": {"electrons_per_atom": 2.1, "centre_eV": -3.02, "lower_mark_eV": -5.6, "upper_mark_eV": -0.5}}, "states_at_the_fermi_level_per_eV_per_atom": 0.56, "mean_states_per_eV_per_atom_in_ranges_from_the_fermi_level": {"−1.5 to 0 eV": 0.76, "−0.3 to 0 eV": 0.61, "0 to 0.3 eV": 0.43, "0 to 1.5 eV": 0.55}, "shares_at_the_fermi_level_percent": {"Zr 4d": 35, "Ru 4d": 31, "Al 3p": 23, "the rest": 10}, "states_at_the_fermi_level_per_eV_per_atom_of_its_element": {"Zr 4d": 0.59, "Ru 4d": 0.52, "Al 3p": 0.39}}, "ground_state": {"method": "r²SCAN", "program": "our DFT code", "energy_above_hull_meV_per_atom": 79, "magnetic_order": "none"}, "notes_on_the_results": {"notes": ["Within 1.5 eV of the Fermi level the density of states, per eV and atom and averaged over about 0.1 eV, is highest (1.24) at the lower end of that range. Within 1.5 eV of the Fermi level it is lowest (0.36) at +0.45 eV."]}, "run_times": {"this_property": ["Our DFT code, r²SCAN single point with density of states (12 atoms, 270 k-points, 1,584-point k-mesh for the density of states): 47 s on 16 vCPUs (Intel Xeon)."]}}